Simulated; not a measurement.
{"formula": "Rb2CaCu3F12", "space_group": "C2/m", "property": "Bader charges", "method": {"name": "r²SCAN, with Bader's analysis of the density", "program": "our DFT code", "known_error": "In our tests on over 100 crystals, our DFT code's and VASP's mean charges of an element differed by 0.01 e in the median, and by about 0.3 e at most, in perchlorates, where our DFT code's match a calculation with all the electrons."}, "notes": ["Sites are numbered by element in the order of the structure's list, and are given only where an element's atoms differ by 0.05 e or more.", "A Bader charge is not an oxidation state: in a salt it's usually smaller, and in an alloy it also counts how the atoms share the space.", "Our own script averages the atoms' charges, and gives any maximum of the density on a bond between two like atoms of a non-metal or metalloid to those atoms.", "Electrons between the atoms, as in an electride, count as an atom's unless the density has a maximum there.", "The remaining notes are on the crystal's structure and ground state.", "Without a U, r²SCAN can turn an insulating oxide or halide with moments into a metal.", "r²SCAN can give a metal moments that are too large, or that the real one lacks, and can choose the wrong order."], "caution": "The crystal's structure or ground state is in some doubt; see the notes after the results.", "structure": {"cell": {"a": 12.34, "b": 7.414, "c": 7.097, "beta": 123.93}, "sites": [["Rb", "4i", 0.3779, 0, 0.6029], ["Ca", "2a", 0, 0, 0], ["Cu", "2c", 0, 0, 0.5], ["Cu", "4e", 0.25, 0.25, 0], ["F", "4i", 0.1046, 0, 0.3878], ["F", "4i", 0.3052, 0, 0.0796], ["F", "8j", 0.0997, 0.1926, 0.7101], ["F", "8j", 0.1487, 0.2268, 0.1221]], "relaxed_in": "r²SCAN", "starting_structure": "a calculated one from the Alexandria database"}, "values": {"mean_charges_e": {"Rb": 0.94, "Ca": 1.7, "Cu": 1.67, "F": -0.72}, "charges_of_unlike_sites_e": {"F1": -0.73, "F2": -0.7, "F3": -0.69, "F4": -0.74}, "mean_basin_volumes_Å3": {"Rb": 28.6, "Ca": 11.9, "Cu": 7.3, "F": 14.7}}, "ground_state": {"method": "r²SCAN", "program": "our DFT code", "energy_above_hull_meV_per_atom": 9, "magnetic_order": "ferrimagnetic", "kind_of_order_is_decided_in_this_method": false}, "notes_on_the_results": {"notes": ["The remaining notes are on the crystal's structure and ground state.", "The crystal's relaxation began in space group R-3m with 18 atoms in the primitive cell, and didn't keep that symmetry.", "The magnetic order is undecided, since the lowest states are too close to rank with confidence.", "A non-collinear magnetic order, of which none was calculated, is likely to be lower.", "The ground state's Fermi level lies about 0.5 eV above a gap of about 0.5 eV, with 1 electron between them for every 18 atoms."]}, "run_times": {"this_property": ["Our DFT code, r²SCAN single point with Bader charges (18 atoms, 400 k-points, spin-polarised): 2.3 min on 16 vCPUs (Intel Xeon)."]}}